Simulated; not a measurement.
{"material": "amorphous C₄₈Si₂₇H₁₅N₁₀ at 2.221 g/cm³", "nominal_atomic_percent": {"C": 48.0, "H": 15.0, "N": 10.0, "Si": 27.0}, "how_its_cells_were_made": "Learned potentials (NEPs) cooled 6 melts of about 112 atoms (starting temperature 3600 to 4000 K) at 7.9 to 35 K/ps, at the stated density. Of several coolings of each, the amorphous one of lowest energy was annealed by the learned potential PET-MAD. The amorphous ones were 6 from NEP89. VASP, in r²SCAN+rVV10 without spin, then relaxed each glass's atoms at 0 K. Springs hindered gas molecules from forming while it was hot. The density is an input. So fast a quench leaves far more dangling bonds than a real film has, and the composition may really crystallise or unmix.", "cells": 6, "density": {"method": "It's an input.", "g_per_cm3": 2.22}, "pressure": {"method": "The static pressure at that density, in r²SCAN+rVV10 by our DFT code.", "known_error": "It was within 1.5 GPa of VASP's in 19 films. It depends on the quench, and isn't a prediction of a deposited film's stress.", "gpa": -2.2}, "thermal_conductivity": {"method": "Calculated by the harmonic theory of Allen and Feldman, in r²SCAN+rVV10 without spin, by our plane-wave PAW DFT code. That relaxed each cell's atoms again at its volume, to 0.003 eV/Å, and found its force constants by perturbation theory, at 500 eV and the k-point (¼, ¼, ¼). They were interpolated to 4×4×4 wavevectors. The long-ranged forces of the Born charges are left out in every cell, where the filled and empty levels at that k-point, which may be a defect's, lie within 0.5 eV, and the levels there are smeared by 0.05 eV. A mode's diffusivity sums its couplings to the others by the heat flux, and we gave that sum's delta function a Gaussian's standard deviation of 1.9 meV, which is four spacings of the lower half of the modes. The modes have Bose–Einstein statistics, and the structure is frozen at every temperature. Anharmonicity, the long free paths of sound waves, any electrons' heat and a film's interfaces are left out.", "known_error": "It failed its check, and can read far too low. For 17 films of silicon nitride, silicon and carbon at room temperature, it gave a median 0.7 of the measured value, and 0.4 to 1.0 for eight in ten. It told them apart no better than one constant does. Hydrogenated silicon came out at a third of the measured value, and a bulk diamond-like carbon at under a tenth. Three carbon films read 0.8 to 1.5 at room temperature, and 0.4 to 0.9 at 100 K.", "numerical_tests": "In tests on ten networks' cells, more k-points moved the value at 300 K by 1% or less, and the Born charges' forces by up to 3%. Twice the atoms raised silicon's by 11%. VASP's force constants, with our own sum, agreed within about 1% in one cell.", "cautions": ["Some of these results are doubtful; see the notes after them."], "at_300_k_w_per_m_k": 0.949, "its_standard_error_over_the_cells": 0.02, "by_cell_at_300_k_w_per_m_k": {"1": 1.02, "2": 0.946, "3": 0.88, "4": 0.959, "5": 0.924, "6": 0.969}, "thermal_diffusivity_at_300_k_mm2_per_s": 0.523, "by_temperature_w_per_m_k": {"100 K": 0.392, "150 K": 0.607, "200 K": 0.763, "250 K": 0.872, "300 K": 0.949, "400 K": 1.05, "500 K": 1.1, "600 K": 1.13}, "notes_on_the_results": {"cautions": ["In every cell, halving or doubling the Gaussian changes the value at 100 K by 12 to 15%."]}}, "minimum_thermal_conductivity": {"method": "Cahill and Pohl's formula, for comparison, with the speeds of sound from Voigt's averages of VASP's r²SCAN+rVV10 elastic constants. For those a learned potential proposed how the ions follow a strain.", "known_error": "For 17 films, the value at 300 K was a median 0.75 of the measured one, and 0.55 to 1.5 for eight in ten. It told them apart no better than one constant does.", "longitudinal_and_transverse_speeds_km_per_s": [9.07, 5.29], "at_300_k_w_per_m_k": 1.5, "at_high_temperature_w_per_m_k": 2.2}, "thermodynamics": {"method": "Our harmonic sums over the same r²SCAN+rVV10 modes of our DFT code, at constant volume.", "known_error": "They weren't checked against measurements. They leave out anharmonicity, expansion, the glass transition and the configurational entropy.", "heat_capacity_j_per_g_k": {"100 K": 0.196, "150 K": 0.369, "200 K": 0.536, "250 K": 0.686, "300 K": 0.816, "400 K": 1.02, "500 K": 1.16, "600 K": 1.27}, "vibrational_entropy_at_300_k_j_per_k_and_mole_of_atoms": 9.05, "zero_point_energy_mev_per_atom": 145.0}, "vibrations": {"method": "Our sums over the same harmonic r²SCAN+rVV10 modes and Allen–Feldman diffusivities of our DFT code, with the cells pooled. A participation ratio is 1 where all atoms share a mode's energy equally.", "known_error": "They weren't checked against measurements. In four cells of various glasses, VASP's wavenumbers agreed within about 5 cm⁻¹ (root mean square). So small a cell describes the lowest band poorly, and overstates a localised mode's participation ratio.", "columns": ["per cent of the modes", "their mean diffusivity in mm²/s", "per cent of the conductivity at 300 K", "their mean participation ratio at Γ"], "by_wavenumber_per_cm": {"0 to 200": [7.6, 1.127, 32.5, 0.35], "200 to 400": [20.3, 0.655, 43.9, 0.39], "400 to 600": [18.5, 0.382, 17.9, 0.37], "600 to 800": [17.6, 0.148, 4.5, 0.24], "800 to 1000": [13.6, 0.064, 0.9, 0.11], "1000 to 1200": [7.2, 0.031, 0.1, 0.06], "1200 to 1400": [5.5, 0.019, 0.0, 0.05], "1400 to 1600": [4.1, 0.012, 0.0, 0.05], "1600 to 1800": [0.4, 0.002, 0.0, 0.03], "1800 to 2000": [0.3, 0.0, 0.0, 0.02], "2000 to 2200": [0.2, 0.0, 0.0, 0.01], "2200 to 2400": [0.2, 0.0, 0.0, 0.01], "2600 to 2800": [0.1, 0.0, 0.0, 0.01], "2800 to 3000": [1.7, 0.001, 0.0, 0.01], "3000 to 3200": [2.4, 0.001, 0.0, 0.01], "3200 to 3400": [0.1, 0.0, 0.0, 0.01]}}, "run_times": ["r²SCAN+rVV10 relaxation, perturbation theory and Allen–Feldman sums in our DFT code, 6 runs (111 to 114 atoms): 485 to 1,010 s each on 16 vCPUs (AMD EPYC, Intel Xeon)."]}